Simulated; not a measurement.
{"formula": "Zr8ZnC4", "space_group": "I4/m", "property": "optical response and colour of a metal", "method": {"name": "r²SCAN", "program": "dft", "known_error": "In our tests on 21 metals, its reflectance near 633 nm missed the measured one by 4 percentage points in the median, but by 19 to 28 in copper, TiN and AuAl₂, and in an earlier test by 38 in VN."}, "notes": ["The spectrum is that of independent particles, without local fields or spin–orbit coupling. The free electrons' damping isn't calculated, but taken as 0.1 eV. The transitions between bands are smeared by 0.1 eV, and their lifetimes, which would smooth peaks and dips, are left out.", "A reflectance is a flat surface's at normal incidence, and the colour is that of its mirror reflection in daylight. They and ε are means over polarisations. The film is free-standing and has that mean ε, and the sunlight is AM1.5G. The sphere is far smaller than the wavelength, and a value for a range is a mean over photon energy.", "The lowest plasmon is taken as the first energy at which ε₁ rises through zero with an ε₂ under 2, or under 5 if that zero is sharp. The strongest peak of energy loss can lie far higher. Over 8 eV ε₁ often grazes zero, so the plasmon can be many eV wide, and another zero could have counted. Its energy hasn't been tested against measurement."], "structure": {"cell": {"a": 11.518, "c": 3.369}, "sites": [["Zr", "8h", 0.0425, 0.3411, 0], ["Zr", "8h", 0.3155, 0.3536, 0], ["Zn", "2a", 0, 0, 0], ["C", "8h", 0.1549, 0.6803, 0]], "relaxed_in": "r²SCAN", "starting_structure": "a calculated one from the Alexandria database"}, "values": {"unscreened_plasma_energy_of_free_electrons_eV": 2.5, "least_unscreened_plasma_energy_over_polarisations_eV": 2.14, "polarisation_of_plasmon_and_onset": "along c", "lowest_plasmon_eV": 16.46, "interband_onset_eV": null, "reflectance_percent": {"450 nm": 40, "550 nm": 40, "633 nm": 44, "650 nm": 45}, "permittivity_at_633_nm": {"ε1": 1.8, "ε2": 13}, "interband_ε2": {"0.5 eV": 55, "0.75 eV": 39, "1 eV": 35, "1.25 eV": 24, "1.5 eV": 17, "2 eV": 13, "3 eV": 11, "5 eV": 9.9}, "colour_CIELAB": {"L*": 70, "a*": 2, "b*": 1, "C*": 3}, "sunlight_absorbed_by_an_opaque_piece_percent": 49, "daylight_through_a_10_nm_film_percent": 36, "width_of_hyperbolic_range_eV": 0.0, "absorption_of_a_small_sphere_in_water_um2_per_um3": {"400 to 700 nm": 16, "700 to 1350 nm": 7.0}, "mean_interband_ε2_from_800_to_2500_nm": 32}, "ground_state": {"method": "r²SCAN", "program": "dft", "energy_above_hull_meV_per_atom": 91, "magnetic_order": "none"}, "notes_on_the_results": {"notes": ["The free electrons' plasma energy is 2.50 eV (2.1 across c and 3.1 along c). The plasmon is given for light polarised along c, where the crystal conducts best. That polarisation's ε₁ first rises through zero at 0.63 eV, but with an ε₂ of 38 that is too damped to count as a plasmon. The lowest zero that is sharp, or has little loss, is the plasmon at 16.46 eV.", "For light polarised along c, the ε₂ of the transitions between bands is already over 1 at 0.3 eV, the lowest energy that is looked at, so no onset is given. A clear window, in which it stays under 1 just above the plasmon, is looked for only where the plasmon lies under 5 eV.", "At 633 nm, depending on the polarisation, it reflects 45% across c and 42% along c, a contrast of 3 points.", "The absorption of a small sphere of it in water has no strong, clear peak between 0.5 and 5 eV, but rises to 48 μm² per μm³ by 5 eV. The sphere's plasmon needs ε₁ near −3.5 and a small ε₂.", "From 5.56 eV to 6.29 eV, ε₁ is negative for one polarisation and positive for another, and that is the widest of several such stretches. But to count as hyperbolic it has to be larger in size than ε₂ in both, and no such range is 0.05 eV wide. Within that stretch it comes nearest at 5.92 eV, where ε is 0.73 + 7.5i across c and −1.5 + 8.1i along c.", "The remaining notes are on the crystal's structure and ground state.", "The crystal's relaxation began in space group C2/m with 13 atoms in the primitive cell, and ended within 0.03 Å of the higher symmetry of space group I4/m."]}, "run_times": {"this_property": ["r²SCAN single point with independent-particle optics (13 atoms, 300 k-points, 171 bands, k·p interpolation between the k-points): 53 s on 16 vCPUs (AMD EPYC)."]}}